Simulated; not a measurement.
{"formula": "YPdSn2", "space_group": "P4/nmm", "property": "relaxed structure and formation energy", "method": {"name": "r²SCAN", "program": "dft", "known_error": "On alloys and other crystals with few anions or none in our tests, it missed measured formation enthalpies by 0.05 eV per atom and volumes by 1.5% on average. Its competing phases and elements may have used any of our builds. Put on one zero, their energies agreed within 0.13 meV per atom in nine of ten, but about one magnetic run in fifty ended in another state."}, "notes": ["A learned potential took the relaxation's first steps, and DFT finished it. No distortion of lower symmetry was looked for, except any that an order of spins or orbitals brings, so the crystal may be unstable against one.", "The values with spin–orbit coupling rest on a further run, with no atom moved. All the others leave it out.", "The hull is built from a list of measured and predicted phases of these elements, in the same method. Most of those were relaxed by a learned potential and then loosely by DFT, which in a few left the potential's cell as it was.", "In our tests the cohesive energies of 22 transition metals missed by 0.4 eV per atom on average, and a compound carries its elements' errors in proportion.", "The states at the Fermi level are averaged over about 0.1 eV.", "A label such as Sn1 counts that element's sites, in the structure's order.", "The formation energy is relative to hcp Y (ferromagnetic in r²SCAN, unlike the real metal; the moments lower that metal by about 40 meV per Y atom), fcc Pd (ferromagnetic in r²SCAN, unlike the real metal; the moments lower that metal by about 10 meV per Pd atom) and grey Sn.", "r²SCAN puts grey tin, the reference for Sn, about 0.1 eV per atom too far below white tin, the metal (against the real difference in Mehl et al., arXiv:2010.07168). So a metal's formation energy can be about 0.1 eV too high for each Sn atom, as our fit to measured intermetallics also finds, with a wide scatter. That changes its energy above the hull only where elemental Sn is a competing phase."], "structure": {"origin_choice": 2, "cell": {"a": 4.334, "c": 9.971}, "sites": [["Y", "2c", 0.25, 0.25, 0.255], ["Pd", "2c", 0.25, 0.25, 0.8223], ["Sn", "2a", 0.75, 0.25, 0], ["Sn", "2c", 0.25, 0.25, 0.5577]], "relaxed_in": "r²SCAN", "before_relaxation": {"source": "a calculated one from the Alexandria database", "space_group": "P4/nmm", "origin_choice": 2, "cell": {"a": 4.347, "c": 10.072}, "sites": [["Y", "2c", 0.25, 0.25, 0.2551], ["Pd", "2c", 0.25, 0.25, 0.8204], ["Sn", "2a", 0.75, 0.25, 0], ["Sn", "2c", 0.25, 0.25, 0.5562]]}}, "values": {"formation_energy_eV_per_atom": -0.709, "energy_above_hull_meV_per_atom": 42, "cohesive_energy_eV_per_atom": 4.39, "band_gap_eV": 0.0, "states_at_fermi_level_per_eV_per_atom": 0.29, "unenhanced_sommerfeld_coefficient_mJ_per_K2_per_mol_of_atoms": 0.69, "density_g_per_cm3": 7.67, "volume_Å3_per_atom": 23.41, "magnetic_order": "none", "formation_energy_with_spin_orbit_eV_per_atom": -0.706, "band_gap_with_spin_orbit_eV": 0.0, "states_at_fermi_level_with_spin_orbit_per_eV_per_atom": 0.29, "dimensions_of_bonding": 3, "is_polar": false, "nearest_neighbours_Å": {"Pd–Sn": 2.64, "Y–Sn": 3.02}, "neighbours": {"Y": "9 Sn (1 at 3.02, 4 at 3.34 and 4 at 3.59 Å) and 4 Pd at 3.16 Å", "Pd": "5 Sn (1 at 2.64 and 4 at 2.80 Å) and 4 Y at 3.16 Å", "Sn1": "4 Pd at 2.80 Å, 4 Sn at 3.06 Å and 4 Y at 3.34 Å [cuboctahedron]", "Sn2": "1 Pd at 2.64 Å, 5 Y (1 at 3.02 and 4 at 3.59 Å) and 4 Sn at 3.27 Å"}, "lowest_mixture_of_other_formulas": [{"formula": "YPdSn", "space_group": "Pnma", "share_of_atoms": 0.45, "formation_energy_eV_per_atom": -0.989, "structure_is_from": "the Materials Project"}, {"formula": "Y2PdSn6", "space_group": "Cmmm", "share_of_atoms": 0.45, "formation_energy_eV_per_atom": -0.552, "structure_is_from": "OQMD"}, {"formula": "PdSn", "space_group": "Pnma", "share_of_atoms": 0.1, "formation_energy_eV_per_atom": -0.503, "structure_is_from": "the Materials Project"}], "energy_above_that_mixture_meV_per_atom": 35}, "notes_on_the_results": {"notes": ["The crystal lies 42 meV per atom above another structure of this formula, one from Alexandria in space group Pnma. That structure has a formation energy of −0.751 eV per atom and 23.4 Å³ per atom, and is listed with 48 atoms in its primitive cell. On its own mesh of k-points, that structure's gap is zero in r²SCAN.", "No lower state came from starting with parallel spins."]}, "run_times": {"relaxation_and_ground_state": ["The learned potential PET-MAD, first guess at the structure, which DFT may not use (8 atoms): 13 s on 4 vCPUs (AMD EPYC).", "r²SCAN single point, 5 runs (8 atoms): from 11 s (192 k-points, light settings) to 21 s (486 k-points) on 4 vCPUs (Intel Xeon), summing to 77 s.", "r²SCAN relaxation (8 atoms, 196 k-points, 6 steps): 26 s on 4 vCPUs (Intel Xeon).", "r²SCAN single point with band energies (8 atoms, 256 k-points, bands at 126 k-points): 23 s on 4 vCPUs (Intel Xeon).", "r²SCAN single point with density of states (8 atoms, 147 k-points, 1,176-point k-mesh for the density of states): 15 s on 4 vCPUs (Intel Xeon).", "r²SCAN+SOC single point with density of states (8 atoms, 147 k-points, 1,176-point k-mesh for the density of states): 25 s on 16 vCPUs (Intel Xeon).", "Together these used 17 vCPU-minutes."]}}